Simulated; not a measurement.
{"formula": "ScZrRu", "space_group": "C2/m", "property": "optical response and colour of a metal", "method": {"name": "r²SCAN", "program": "dft", "known_error": "In our tests on 21 metals, its reflectance near 633 nm missed the measured one by 4 percentage points in the median, but by 19 to 28 in copper, TiN and AuAl₂, and in an earlier test by 38 in VN."}, "notes": ["The spectrum is that of independent particles, without local fields or spin–orbit coupling. The free electrons' damping isn't calculated, but taken as 0.1 eV. The transitions between bands are smeared by 0.1 eV, and their lifetimes, which would smooth peaks and dips, are left out.", "A reflectance is a flat surface's at normal incidence, and the colour is that of its mirror reflection in daylight. They and ε are means over polarisations. The film is free-standing and has that mean ε, and the sunlight is AM1.5G. The sphere is far smaller than the wavelength, and a value for a range is a mean over photon energy. The dip is the lowest clear local minimum from 390 to 750 nm, and its place is only rough.", "The lowest plasmon is taken as the first energy at which ε₁ rises through zero with an ε₂ under 2, or under 5 if that zero is sharp. The strongest peak of energy loss can lie far higher. Over 8 eV ε₁ often grazes zero, so the plasmon can be many eV wide, and another zero could have counted. Its energy hasn't been tested against measurement."], "structure": {"cell": {"a": 5.978, "b": 9.216, "c": 5.18, "beta": 122.18}, "sites": [["Sc", "4i", 0.188, 0, 0.3603], ["Zr", "4g", 0, 0.3196, 0], ["Ru", "4h", 0, 0.2484, 0.5]], "relaxed_in": "r²SCAN", "starting_structure": "a calculated one from the Alexandria database"}, "values": {"unscreened_plasma_energy_of_free_electrons_eV": 3.61, "least_unscreened_plasma_energy_over_polarisations_eV": 3.27, "polarisation_of_plasmon_and_onset": "in the direction in which the crystal conducts best", "lowest_plasmon_eV": 12.94, "interband_onset_eV": null, "reflectance_percent": {"450 nm": 54, "550 nm": 52, "633 nm": 54, "650 nm": 54}, "permittivity_at_633_nm": {"ε1": 1.0, "ε2": 20}, "dip_in_reflectance": {"wavelength_nm": 490, "reflectance_percent": 50}, "interband_ε2": {"0.5 eV": 62, "0.75 eV": 51, "1 eV": 41, "1.25 eV": 36, "1.5 eV": 26, "2 eV": 20, "3 eV": 18, "5 eV": 8.3}, "colour_CIELAB": {"L*": 78, "a*": 1, "b*": 0, "C*": 1}, "sunlight_absorbed_by_an_opaque_piece_percent": 41, "daylight_through_a_10_nm_film_percent": 23, "width_of_hyperbolic_range_eV": 0.0, "absorption_of_a_small_sphere_in_water_um2_per_um3": {"400 to 700 nm": 13, "700 to 1350 nm": 4.8}, "mean_interband_ε2_from_800_to_2500_nm": 41}, "ground_state": {"method": "r²SCAN", "program": "dft", "energy_above_hull_meV_per_atom": 92, "magnetic_order": "none"}, "notes_on_the_results": {"notes": ["The free electrons' plasma energy is 3.61 eV (4.0 perpendicular to the ab plane, 3.6 along b and 3.3 along a). The plasmon is given for light polarised in the direction in which the crystal conducts best. That polarisation's ε₁ first rises through zero at 2.51 eV, but with an ε₂ of 17 that is too damped to count as a plasmon. The lowest zero that is sharp, or has little loss, is the plasmon at 12.94 eV.", "For light polarised in the direction in which the crystal conducts best, the ε₂ of the transitions between bands is already over 1 at 0.3 eV, the lowest energy that is looked at, so no onset is given. A clear window, in which it stays under 1 just above the plasmon, is looked for only where the plasmon lies under 5 eV.", "At 633 nm, by axis, ε is −5.1 + 22i nearly perpendicular to the ab plane, 0.20 + 17i along b and 8.0 + 21i at 3° from a. Depending on the polarisation, the reflectance runs from 50 to 60%, a contrast of 10 points.", "The absorption of a small sphere of it in water has no strong, clear peak between 0.5 and 5 eV, but rises to 64 μm² per μm³ by 5 eV. The sphere's plasmon needs ε₁ near −3.5 and a small ε₂.", "From 0.62 eV to 2.52 eV, ε₁ is negative for one polarisation and positive for another, and that is the widest of several such stretches. But to count as hyperbolic it has to be larger in size than ε₂ in both, and no such range is 0.05 eV wide. Within that stretch it comes nearest at 1.68 eV, where ε is −9.0 + 26i perpendicular to the ab plane and 6.8 + 20i along a."]}, "run_times": {"this_property": ["r²SCAN single point with independent-particle optics (6 atoms, 500 k-points, 106 bands, k·p interpolation between the k-points): 2.5 min on 4 vCPUs (Intel Xeon)."]}}